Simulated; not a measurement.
{"material": "amorphous Ge₀.₆Si₀.₄O₂ on InGaP₂", "family": "amorphous insulators on silicon, germanium and other cubic channels", "design": {"channel": "InGaP2", "host": "Ge", "guest": "Si", "share": 0.4, "nitrogen": 0}, "what": "one periodic stack of amorphous Ge₀.₆Si₀.₄O₂ and InGaP₂(001), with two interfaces", "formula": "Ga24In24Ge30O112P40Si20", "method": "A stack is periodic, with two abrupt interfaces on InGaP₂(001), and has no native oxide, interlayer, hydrogen or fixed charge. Both of the channel's faces end in Ga and In. The insulator has just enough extra anions to take the electrons of the faces' cut bonds. The channel is an unstrained, ordered cell of eight atoms, and not a random alloy. The insulator was melted and quenched between the faces by the learned potential PET-MAD, with every mass set to 25 u, under restraints that keep the channel whole, its back bonds free of anions, the anions apart and the film unpolarised. Then r²SCAN relaxed it for up to about eight steps at one k-point, with the channel's inner planes held, and lined up the two sides by the potentials at their atoms. The insulator's edges are medians over 6 cells of the glass alone, which PET-MAD quenched and r²SCAN relaxed. They are from PBE0 with 1/ε∞ of exact exchange, in one snapshot of PET-MAD's zero-point and 300 K vibrations. The channel's edges are HSE06's at r²SCAN's lattice, with the valence edge raised as spin–orbit coupling raises r²SCAN's. The code is our DFT code, but for the channel's lattice and spin–orbit shift and the glass's ε∞, which are VASP's.", "check_against_measurements": {"summary": "This method failed its check, against internal photoemission from one group on 12 channels and photoemission from seven groups on silicon. Between channels, a change in the insulator's conduction edge over the channel's valence edge was 0.68 eV off (root mean square), where 0.5 was allowed and predicting no change gives 0.70. A change of insulator was 0.69 eV off for electrons, against 0.64, and 0.87 for holes, against 0.92. Without silica, both were about twice as far off as predicting no change. Against internal photoemission, the conduction edges of insulators other than silica lay 0.5 eV too low on silicon, on average, and 0.5 eV too high on germanium. Barriers for holes were 0.7 eV too high on average, and Al₂O₃'s and HfO₂'s on silicon 0.9 to 2.3 eV too high. Nine of the alloy channels weren't compared, SiGe among them. The channel's gap, which the barrier for electrons subtracts, is unchecked, as are the density, the permittivity and the bonds.", "properties": {}}, "caveats": ["The potential feels no long-range field, and it sets where the ions near the interface end up, and so the interface's dipole. Melting eight pairs again in r²SCAN moved their mean barriers by up to 0.7 eV, and the standard errors leave that out.", "A stack has a gap if r²SCAN gives it over 0.3 eV at its one k-point. The others are averaged in, and the mean is unsound if they are the majority.", "By our own rule, a cell is partly crystallised if its cations' strongest Bragg peak is over half a perfect crystal's. Glassy ones have 0.15 to 0.4 of it, and some lie between.", "The hybrid's gaps of these glasses can miss those of real films by about 2 eV either way. Silica's is 9.9 eV against a measured 8.9 (Afanas'ev and Stesmans, 2000)."], "this_stack": {"electron_barrier_ev": 1.377, "hole_barrier_ev": 4.684, "r2scan_gap_at_one_k_point_ev": 1.8}, "mean_of_all_stacks": {"electron_barrier_ev": 2.115, "hole_barrier_ev": 3.945, "percent_with_a_gap": 50.0}, "partly_crystallised": false, "strongest_bragg_peak_of_the_cations": 0.19, "mean_atom_of_the_channel_faces": {"bonds_to_insulator_anions": 2.25, "bonds_to_insulator_cations": 0.062, "bonds_along_the_face": 0.0, "share_with_under_four_bonds": 0.062}, "largest_force_left_ev_angstrom": 0.048, "quench_ps": 14.4, "structure_from_learned_potential": {"lattice_angstrom": [[11.355, 0.0, 0.0], [0.0, 11.355, 0.0], [0.0, 0.0, 34.406]], "sites_fractional": [["Ga", 0.0402, 0.9887, 0.4123], ["In", 0.244, 0.2362, 0.4178], ["Ga", 0.9874, 0.5044, 0.4131], ["In", 0.2365, 0.7345, 0.4114], ["Ga", 0.5115, 0.0244, 0.4088], ["In", 0.7546, 0.2565, 0.4079], ["Ga", 0.5331, 0.5344, 0.4153], ["In", 0.7522, 0.769, 0.4068], ["P", 0.1133, 0.3738, 0.3763], ["P", 0.3885, 0.1451, 0.37], ["P", 0.128, 0.8704, 0.365], ["P", 0.3934, 0.63, 0.3744], ["P", 0.618, 0.3867, 0.3712], ["P", 0.9005, 0.1195, 0.3757], ["P", 0.6085, 0.8854, 0.3679], ["P", 0.8849, 0.635, 0.3682], ["Ga", 0.0026, 0.2505, 0.3316], ["In", 0.2607, 0.0094, 0.3295], ["Ga", 0.0016, 0.7526, 0.3279], ["In", 0.252, 0.4977, 0.3326], ["Ga", 0.5041, 0.2615, 0.3295], ["In", 0.7572, 0.0048, 0.3305], ["Ga", 0.4991, 0.7546, 0.3294], ["In", 0.7539, 0.5048, 0.3291], ["P", 0.1144, 0.125, 0.2888], ["P", 0.3856, 0.375, 0.2888], ["P", 0.1144, 0.625, 0.2888], ["P", 0.3856, 0.875, 0.2888], ["P", 0.6144, 0.125, 0.2888], ["P", 0.8856, 0.375, 0.2888], ["P", 0.6144, 0.625, 0.2888], ["P", 0.8856, 0.875, 0.2888], ["Ga", 0.0, 0.0, 0.2475], ["In", 0.25, 0.25, 0.2475], ["Ga", 0.0, 0.5, 0.2475], ["In", 0.25, 0.75, 0.2475], ["Ga", 0.5, 0.0, 0.2475], ["In", 0.75, 0.25, 0.2475], ["Ga", 0.5, 0.5, 0.2475], ["In", 0.75, 0.75, 0.2475], ["P", 0.1144, 0.375, 0.2063], ["P", 0.3856, 0.125, 0.2063], ["P", 0.1144, 0.875, 0.2063], ["P", 0.3856, 0.625, 0.2063], ["P", 0.6144, 0.375, 0.2063], ["P", 0.8856, 0.125, 0.2063], ["P", 0.6144, 0.875, 0.2063], ["P", 0.8856, 0.625, 0.2063], ["Ga", 0.0, 0.25, 0.165], ["In", 0.25, 0.0, 0.165], ["Ga", 0.0, 0.75, 0.165], ["In", 0.25, 0.5, 0.165], ["Ga", 0.5, 0.25, 0.165], ["In", 0.75, 0.0, 0.165], ["Ga", 0.5, 0.75, 0.165], ["In", 0.75, 0.5, 0.165], ["P", 0.1144, 0.125, 0.1238], ["P", 0.3856, 0.375, 0.1238], ["P", 0.1144, 0.625, 0.1238], ["P", 0.3856, 0.875, 0.1238], ["P", 0.6144, 0.125, 0.1238], ["P", 0.8856, 0.375, 0.1238], ["P", 0.6144, 0.625, 0.1238], ["P", 0.8856, 0.875, 0.1238], ["Ga", 0.9996, 0.0036, 0.0815], ["In", 0.2516, 0.2484, 0.0789], ["Ga", 0.0007, 0.5003, 0.082], ["In", 0.2455, 0.7552, 0.0842], ["Ga", 0.5026, 0.9956, 0.0792], ["In", 0.7528, 0.2458, 0.0811], ["Ga", 0.4966, 0.5048, 0.0845], ["In", 0.7526, 0.7443, 0.0811], ["P", 0.1098, 0.379, 0.0407], ["P", 0.3911, 0.1224, 0.0346], ["P", 0.1242, 0.885, 0.0404], ["P", 0.3665, 0.6157, 0.0463], ["P", 0.6217, 0.3918, 0.0453], ["P", 0.8818, 0.1145, 0.038], ["P", 0.6071, 0.8517, 0.0384], ["P", 0.8878, 0.6203, 0.0373], ["Ga", 0.9804, 0.2659, 0.9992], ["In", 0.2672, 0.9799, 0.9912], ["Ga", 0.0168, 0.7492, 0.0035], ["In", 0.2366, 0.506, 0.9946], ["Ga", 0.5239, 0.2623, 0.0038], ["In", 0.7594, 0.9619, 0.9995], ["Ga", 0.4629, 0.7256, 0.9971], ["In", 0.7653, 0.4713, 0.9944], ["O", 0.7656, 0.3445, 0.7853], ["O", 0.6579, 0.1081, 0.636], ["O", 0.0053, 0.4665, 0.4704], ["Si", 0.7881, 0.7884, 0.5487], ["O", 0.8771, 0.8512, 0.5157], ["O", 0.4013, 0.9809, 0.9084], ["O", 0.311, 0.1532, 0.6415], ["Ge", 0.6501, 0.1636, 0.4855], ["O", 0.8054, 0.5331, 0.7411], ["Si", 0.6756, 0.1297, 0.9448], ["O", 0.7637, 0.2636, 0.4705], ["O", 0.7066, 0.0382, 0.5069], ["O", 0.4171, 0.3383, 0.7806], ["O", 0.7537, 0.7548, 0.7289], ["Si", 0.7039, 0.453, 0.762], ["Ge", 0.4207, 0.2884, 0.829], ["O", 0.4517, 0.2351, 0.5866], ["O", 0.84, 0.906, 0.8925], ["Ge", 0.8941, 0.2667, 0.7788], ["O", 0.0009, 0.8909, 0.594], ["O", 0.3222, 0.5816, 0.8333], ["Ge", 0.6812, 0.6608, 0.8183], ["O", 0.6712, 0.6147, 0.8664], ["Ge", 0.8929, 0.0713, 0.7201], ["Si", 0.68, 0.4082, 0.6215], ["O", 0.6269, 0.5238, 0.9436], ["O", 0.6626, 0.1968, 0.9858], ["O", 0.4739, 0.7844, 0.8687], ["Si", 0.2966, 0.0324, 0.8206], ["O", 0.5711, 0.3781, 0.6503], ["O", 0.4105, 0.4252, 0.5327], ["O", 0.4099, 0.5829, 0.9685], ["O", 0.605, 0.2071, 0.9122], ["O", 0.6951, 0.7217, 0.5186], ["Ge", 0.6769, 0.2304, 0.868], ["O", 0.6247, 0.3974, 0.7281], ["O", 0.3149, 0.0077, 0.5016], ["O", 0.8136, 0.1207, 0.9283], ["Si", 0.819, 0.6566, 0.627], ["Si", 0.1673, 0.0126, 0.7422], ["O", 0.3073, 0.3544, 0.8554], ["O", 0.1571, 0.7092, 0.6126], ["Ge", 0.148, 0.8598, 0.6048], ["Si", 0.2667, 0.0347, 0.9051], ["O", 0.2915, 0.5121, 0.7505], ["O", 0.4726, 0.446, 0.453], ["O", 0.8831, 0.0828, 0.6269], ["O", 0.8298, 0.6908, 0.5805], ["Si", 0.7847, 0.1708, 0.6444], ["Si", 0.7216, 0.6384, 0.4806], ["O", 0.6023, 0.1362, 0.4368], ["O", 0.7974, 0.6854, 0.9308], ["O", 0.3822, 0.8414, 0.9712], ["Ge", 0.6545, 0.6553, 0.9147], ["O", 0.1903, 0.9339, 0.6471], ["Si", 0.2332, 0.0108, 0.54], ["O", 0.2245, 0.0083, 0.8601], ["O", 0.0273, 0.7526, 0.9027], ["O", 0.8739, 0.3797, 0.5307], ["Si", 0.8394, 0.6666, 0.7532], ["O", 0.6551, 0.9358, 0.695], ["O", 0.1061, 0.8872, 0.7384], ["Si", 0.7643, 0.8452, 0.6934], ["Si", 0.1027, 0.744, 0.7375], ["O", 0.1782, 0.0587, 0.4369], ["O", 0.6297, 0.5381, 0.7912], ["O", 0.0037, 0.3385, 0.599], ["Ge", 0.3038, 0.4974, 0.8754], ["O", 0.1868, 0.9741, 0.9381], ["Si", 0.3174, 0.2098, 0.5986], ["Ge", 0.9972, 0.7406, 0.4651], ["Ge", 0.8852, 0.99, 0.5872], ["O", 0.7373, 0.9138, 0.4424], ["O", 0.1162, 0.4657, 0.5429], ["O", 0.9292, 0.0747, 0.4764], ["O", 0.6292, 0.4034, 0.5768], ["O", 0.2774, 0.0362, 0.7136], ["O", 0.3909, 0.3597, 0.7039], ["O", 0.1511, 0.4944, 0.6537], ["O", 0.5413, 0.1676, 0.7026], ["O", 0.1264, 0.6584, 0.9708], ["O", 0.8095, 0.3134, 0.8698], ["Ge", 0.8442, 0.4036, 0.4806], ["O", 0.86, 0.1161, 0.7671], ["Ge", 0.9556, 0.2555, 0.8664], ["O", 0.2701, 0.1764, 0.9119], ["O", 0.2073, 0.8372, 0.4594], ["O", 0.8512, 0.4135, 0.4273], ["O", 0.9649, 0.8765, 0.4441], ["O", 0.2451, 0.8943, 0.5671], ["O", 0.5509, 0.2396, 0.5134], ["Ge", 0.1232, 0.3632, 0.6302], ["O", 0.3811, 0.9276, 0.8058], ["O", 0.9706, 0.6964, 0.7399], ["O", 0.0577, 0.1035, 0.7237], ["Ge", 0.4661, 0.8073, 0.8192], ["O", 0.2379, 0.4003, 0.9456], ["O", 0.7283, 0.5021, 0.4913], ["O", 0.4497, 0.9652, 0.6578], ["O", 0.472, 0.3559, 0.9643], ["O", 0.9581, 0.1007, 0.8709], ["O", 0.7724, 0.7711, 0.6524], ["O", 0.1995, 0.0515, 0.7854], ["O", 0.4219, 0.7135, 0.7803], ["O", 0.5512, 0.7511, 0.9365], ["O", 0.3838, 0.1422, 0.8254], ["O", 0.392, 0.9468, 0.4331], ["O", 0.7596, 0.9045, 0.5759], ["Ge", 0.155, 0.6836, 0.9199], ["O", 0.255, 0.5401, 0.4785], ["O", 0.5717, 0.3001, 0.8391], ["Si", 0.9994, 0.1065, 0.5166], ["Ge", 0.0963, 0.6367, 0.6527], ["Si", 0.33, 0.3764, 0.7462], ["Ge", 0.5728, 0.046, 0.673], ["Ge", 0.5367, 0.322, 0.6961], ["O", 0.9453, 0.623, 0.6455], ["O", 0.2128, 0.2915, 0.7452], ["Ge", 0.3018, 0.6216, 0.7858], ["O", 0.9924, 0.2791, 0.8167], ["O", 0.8243, 0.682, 0.7998], ["O", 0.9049, 0.0965, 0.5514], ["O", 0.9647, 0.3258, 0.7371], ["O", 0.0745, 0.6497, 0.43], ["Si", 0.2744, 0.9626, 0.4586], ["O", 0.0951, 0.2627, 0.6677], ["O", 0.0578, 0.6845, 0.508], ["Ge", 0.3576, 0.4206, 0.4846], ["O", 0.6176, 0.7971, 0.8081], ["O", 0.0581, 0.2359, 0.5178], ["O", 0.7786, 0.3041, 0.6279], ["Ge", 0.3067, 0.0177, 0.6643], ["O", 0.8208, 0.1735, 0.6905], ["O", 0.1493, 0.7032, 0.6948], ["O", 0.6336, 0.6497, 0.4418], ["O", 0.2571, 0.1257, 0.5661], ["O", 0.2449, 0.3318, 0.6014], ["Ge", 0.0905, 0.2652, 0.7177], ["O", 0.9154, 0.8496, 0.9725], ["O", 0.8849, 0.363, 0.9721], ["Ge", 0.4174, 0.8273, 0.9167], ["O", 0.7359, 0.5391, 0.6288], ["Ge", 0.8209, 0.9589, 0.4813], ["O", 0.2863, 0.2917, 0.4716], ["Ge", 0.0136, 0.3517, 0.5488], ["Ge", 0.1641, 0.2736, 0.9314], ["Si", 0.8357, 0.0475, 0.8877], ["O", 0.2836, 0.7518, 0.9065], ["Ge", 0.5153, 0.3302, 0.553], ["O", 0.8484, 0.6794, 0.4605], ["Ge", 0.8977, 0.8015, 0.924], ["O", 0.6488, 0.9922, 0.9523], ["O", 0.0919, 0.1976, 0.9682], ["Si", 0.482, 0.4818, 0.9447], ["O", 0.8823, 0.93, 0.7013], ["O", 0.1694, 0.5524, 0.893], ["Ge", 0.1142, 0.5417, 0.4992], ["O", 0.0651, 0.3184, 0.8938], ["O", 0.73, 0.0862, 0.8571], ["O", 0.1007, 0.0097, 0.5228], ["O", 0.1739, 0.7003, 0.775], ["O", 0.4409, 0.4993, 0.8996]]}, "structure_after_r2scan": {"lattice_angstrom": [[11.355, 0.0, 0.0], [0.0, 11.355, 0.0], [0.0, 0.0, 34.406]], "sites_fractional": [["Ga", 0.0459, 0.9877, 0.4146], ["In", 0.2474, 0.232, 0.4182], ["Ga", 0.9909, 0.5016, 0.4141], ["In", 0.2415, 0.7327, 0.412], ["Ga", 0.5153, 0.0239, 0.4085], ["In", 0.7578, 0.2546, 0.4086], ["Ga", 0.5373, 0.5303, 0.4161], ["In", 0.7518, 0.7655, 0.4061], ["P", 0.1159, 0.3708, 0.3772], ["P", 0.391, 0.1437, 0.3701], ["P", 0.1287, 0.868, 0.3664], ["P", 0.3974, 0.6274, 0.375], ["P", 0.6193, 0.3837, 0.3719], ["P", 0.9044, 0.118, 0.3768], ["P", 0.609, 0.8835, 0.3679], ["P", 0.8881, 0.6326, 0.3691], ["Ga", 0.0031, 0.2501, 0.3316], ["In", 0.2597, 0.0084, 0.3297], ["Ga", 0.0016, 0.7522, 0.328], ["In", 0.2524, 0.4976, 0.3329], ["Ga", 0.5049, 0.2608, 0.329], ["In", 0.7585, 0.0052, 0.331], ["Ga", 0.4993, 0.7535, 0.329], ["In", 0.754, 0.5044, 0.3293], ["P", 0.1144, 0.125, 0.2888], ["P", 0.3856, 0.375, 0.2888], ["P", 0.1144, 0.625, 0.2888], ["P", 0.3856, 0.875, 0.2888], ["P", 0.6144, 0.125, 0.2888], ["P", 0.8856, 0.375, 0.2888], ["P", 0.6144, 0.625, 0.2888], ["P", 0.8856, 0.875, 0.2888], ["Ga", 0.0, 0.0, 0.2475], ["In", 0.25, 0.25, 0.2475], ["Ga", 0.0, 0.5, 0.2475], ["In", 0.25, 0.75, 0.2475], ["Ga", 0.5, 0.0, 0.2475], ["In", 0.75, 0.25, 0.2475], ["Ga", 0.5, 0.5, 0.2475], ["In", 0.75, 0.75, 0.2475], ["P", 0.1144, 0.375, 0.2063], ["P", 0.3856, 0.125, 0.2063], ["P", 0.1144, 0.875, 0.2063], ["P", 0.3856, 0.625, 0.2063], ["P", 0.6144, 0.375, 0.2063], ["P", 0.8856, 0.125, 0.2063], ["P", 0.6144, 0.875, 0.2063], ["P", 0.8856, 0.625, 0.2063], ["Ga", 0.0, 0.25, 0.165], ["In", 0.25, 0.0, 0.165], ["Ga", 0.0, 0.75, 0.165], ["In", 0.25, 0.5, 0.165], ["Ga", 0.5, 0.25, 0.165], ["In", 0.75, 0.0, 0.165], ["Ga", 0.5, 0.75, 0.165], ["In", 0.75, 0.5, 0.165], ["P", 0.1144, 0.125, 0.1238], ["P", 0.3856, 0.375, 0.1238], ["P", 0.1144, 0.625, 0.1238], ["P", 0.3856, 0.875, 0.1238], ["P", 0.6144, 0.125, 0.1238], ["P", 0.8856, 0.375, 0.1238], ["P", 0.6144, 0.625, 0.1238], ["P", 0.8856, 0.875, 0.1238], ["Ga", 0.9987, 0.0022, 0.0827], ["In", 0.2519, 0.2471, 0.0792], ["Ga", 0.0007, 0.4993, 0.0828], ["In", 0.2492, 0.7518, 0.0839], ["Ga", 0.5005, 0.9951, 0.079], ["In", 0.7514, 0.2457, 0.0816], ["Ga", 0.4974, 0.5037, 0.0845], ["In", 0.7489, 0.7468, 0.0817], ["P", 0.1054, 0.3736, 0.0418], ["P", 0.3843, 0.1187, 0.0342], ["P", 0.1203, 0.8819, 0.0423], ["P", 0.3639, 0.606, 0.0456], ["P", 0.6172, 0.3872, 0.0445], ["P", 0.8765, 0.1081, 0.0398], ["P", 0.5971, 0.8463, 0.0394], ["P", 0.8845, 0.6183, 0.0395], ["Ga", 0.9749, 0.2555, 0.0024], ["In", 0.2509, 0.9788, 0.9914], ["Ga", 0.0124, 0.7464, 0.0062], ["In", 0.2283, 0.4946, 0.9937], ["Ga", 0.5178, 0.2561, 0.0035], ["In", 0.7526, 0.9548, 0.0024], ["Ga", 0.4516, 0.7159, 0.9956], ["In", 0.7673, 0.469, 0.9971], ["O", 0.756, 0.3275, 0.7857], ["O", 0.6554, 0.1003, 0.6381], ["O", 0.0099, 0.4622, 0.4722], ["Si", 0.7881, 0.7885, 0.5489], ["O", 0.8827, 0.8499, 0.518], ["O", 0.382, 0.9685, 0.9089], ["O", 0.3131, 0.1475, 0.6444], ["Ge", 0.6576, 0.1554, 0.4857], ["O", 0.8002, 0.5223, 0.7451], ["Si", 0.6626, 0.1107, 0.946], ["O", 0.7634, 0.2633, 0.4712], ["O", 0.7207, 0.032, 0.5063], ["O", 0.4053, 0.3225, 0.7826], ["O", 0.7522, 0.7433, 0.7294], ["Si", 0.6975, 0.4428, 0.7653], ["Ge", 0.4027, 0.268, 0.8304], ["O", 0.4527, 0.2275, 0.589], ["O", 0.8273, 0.8889, 0.8942], ["Ge", 0.887, 0.2532, 0.7801], ["O", 0.001, 0.8856, 0.5965], ["O", 0.2476, 0.5682, 0.8363], ["Ge", 0.6768, 0.6553, 0.8207], ["O", 0.6768, 0.6209, 0.8699], ["Ge", 0.8869, 0.0589, 0.7208], ["Si", 0.6776, 0.401, 0.623], ["O", 0.6075, 0.5165, 0.9423], ["O", 0.6526, 0.1811, 0.9866], ["O", 0.4652, 0.7684, 0.8733], ["Si", 0.281, 0.0098, 0.821], ["O", 0.5699, 0.3744, 0.653], ["O", 0.4135, 0.4121, 0.5341], ["O", 0.3876, 0.5708, 0.9654], ["O", 0.5878, 0.1828, 0.9133], ["O", 0.6969, 0.7237, 0.5183], ["Ge", 0.6595, 0.2085, 0.8692], ["O", 0.6115, 0.3965, 0.7317], ["O", 0.322, 0.0025, 0.5034], ["O", 0.7997, 0.1041, 0.9287], ["Si", 0.8127, 0.6515, 0.627], ["Si", 0.158, 0.9989, 0.7412], ["O", 0.2891, 0.3391, 0.8553], ["O", 0.1546, 0.6989, 0.612], ["Ge", 0.1486, 0.8497, 0.6038], ["Si", 0.2454, 0.0167, 0.9046], ["O", 0.2714, 0.4935, 0.7543], ["O", 0.4839, 0.4502, 0.4571], ["O", 0.8803, 0.0763, 0.6277], ["O", 0.8242, 0.6885, 0.5811], ["Si", 0.7825, 0.1633, 0.6455], ["Si", 0.7275, 0.6375, 0.4811], ["O", 0.6069, 0.1328, 0.4374], ["O", 0.7762, 0.6824, 0.9392], ["O", 0.3609, 0.8313, 0.9726], ["Ge", 0.6395, 0.6514, 0.9177], ["O", 0.1932, 0.9224, 0.6463], ["Si", 0.2388, 0.0002, 0.5411], ["O", 0.206, 0.9851, 0.8598], ["O", 0.0071, 0.7294, 0.9061], ["O", 0.8775, 0.3648, 0.5307], ["Si", 0.8358, 0.657, 0.7551], ["O", 0.6512, 0.9288, 0.6982], ["O", 0.0907, 0.8776, 0.7355], ["Si", 0.758, 0.8355, 0.6941], ["Si", 0.0973, 0.7348, 0.7363], ["O", 0.1858, 0.0544, 0.439], ["O", 0.6305, 0.5247, 0.7971], ["O", 0.0017, 0.3291, 0.5992], ["Ge", 0.28, 0.4804, 0.877], ["O", 0.1678, 0.9579, 0.9386], ["Si", 0.3191, 0.2001, 0.6007], ["Ge", 0.0037, 0.7353, 0.4664], ["Ge", 0.888, 0.9863, 0.5871], ["O", 0.7533, 0.9125, 0.4409], ["O", 0.1148, 0.4642, 0.5455], ["O", 0.939, 0.0771, 0.4774], ["O", 0.6287, 0.3921, 0.5786], ["O", 0.2705, 0.0226, 0.714], ["O", 0.3859, 0.3541, 0.7061], ["O", 0.1426, 0.4842, 0.6542], ["O", 0.5408, 0.1628, 0.7049], ["O", 0.1196, 0.6543, 0.9743], ["O", 0.7903, 0.2942, 0.8712], ["Ge", 0.8473, 0.4008, 0.4814], ["O", 0.8557, 0.1025, 0.7681], ["Ge", 0.9377, 0.2399, 0.8685], ["O", 0.2458, 0.1585, 0.9097], ["O", 0.2193, 0.8317, 0.4612], ["O", 0.854, 0.4127, 0.4286], ["O", 0.9792, 0.8785, 0.4502], ["O", 0.248, 0.8799, 0.5667], ["O", 0.5583, 0.2199, 0.5171], ["Ge", 0.1197, 0.3523, 0.6305], ["O", 0.3659, 0.9025, 0.8077], ["O", 0.9701, 0.6787, 0.7435], ["O", 0.0508, 0.0928, 0.7236], ["Ge", 0.4553, 0.7886, 0.8237], ["O", 0.2301, 0.3713, 0.9488], ["O", 0.7379, 0.5036, 0.4946], ["O", 0.449, 0.9575, 0.6607], ["O", 0.4637, 0.3474, 0.9638], ["O", 0.9437, 0.0849, 0.8717], ["O", 0.7625, 0.7628, 0.6531], ["O", 0.1872, 0.0299, 0.7852], ["O", 0.4191, 0.6705, 0.7924], ["O", 0.5329, 0.7425, 0.941], ["O", 0.366, 0.1217, 0.826], ["O", 0.4017, 0.9457, 0.4351], ["O", 0.7604, 0.903, 0.577], ["Ge", 0.1411, 0.6729, 0.9229], ["O", 0.2604, 0.5345, 0.4814], ["O", 0.5533, 0.2777, 0.8408], ["Si", 0.0091, 0.1033, 0.5177], ["Ge", 0.0906, 0.6272, 0.6514], ["Si", 0.3202, 0.3618, 0.7479], ["Ge", 0.5709, 0.0401, 0.6754], ["Ge", 0.5321, 0.3173, 0.6981], ["O", 0.939, 0.6198, 0.646], ["O", 0.2081, 0.2711, 0.745], ["Ge", 0.2829, 0.6037, 0.7894], ["O", 0.9792, 0.2678, 0.8196], ["O", 0.8174, 0.6805, 0.8012], ["O", 0.9156, 0.0951, 0.5531], ["O", 0.9616, 0.3156, 0.7397], ["O", 0.0799, 0.6463, 0.4314], ["Si", 0.2832, 0.9585, 0.4599], ["O", 0.088, 0.2535, 0.6683], ["O", 0.0637, 0.6803, 0.5096], ["Ge", 0.3639, 0.4158, 0.4854], ["O", 0.6053, 0.788, 0.8105], ["O", 0.0735, 0.2299, 0.5205], ["O", 0.7761, 0.298, 0.6308], ["Ge", 0.305, 0.0086, 0.6648], ["O", 0.8178, 0.1641, 0.6919], ["O", 0.1413, 0.6917, 0.6939], ["O", 0.6404, 0.646, 0.4425], ["O", 0.2608, 0.109, 0.5702], ["O", 0.2436, 0.3204, 0.6031], ["Ge", 0.0833, 0.2537, 0.718], ["O", 0.9093, 0.8447, 0.9752], ["O", 0.8812, 0.3546, 0.9753], ["Ge", 0.3976, 0.8163, 0.9192], ["O", 0.7323, 0.5325, 0.6296], ["Ge", 0.8363, 0.9539, 0.4803], ["O", 0.2955, 0.2868, 0.4717], ["Ge", 0.0174, 0.3453, 0.549], ["Ge", 0.1466, 0.254, 0.9332], ["Si", 0.8219, 0.0298, 0.8883], ["O", 0.2647, 0.743, 0.9056], ["Ge", 0.5178, 0.3171, 0.5538], ["O", 0.855, 0.6786, 0.462], ["Ge", 0.8833, 0.7896, 0.9279], ["O", 0.6396, 0.9736, 0.9548], ["O", 0.0817, 0.1773, 0.9716], ["Si", 0.4656, 0.4714, 0.9427], ["O", 0.8766, 0.9189, 0.7014], ["O", 0.1579, 0.5311, 0.9036], ["Ge", 0.1186, 0.5371, 0.5009], ["O", 0.0407, 0.3044, 0.8983], ["O", 0.7151, 0.0657, 0.858], ["O", 0.106, 0.0023, 0.5244], ["O", 0.1834, 0.7066, 0.7717], ["O", 0.4229, 0.4846, 0.8972]]}, "definitions": "The barrier for holes is the channel's valence edge less the insulator's, and that for electrons is the insulator's conduction edge less the channel's. By our own rule, the glass's valence edge passes over one filled level for every 20 anions, which in oxides usually puts it 0.2 to 0.7 eV under the highest, and with nitrogen can put it further. Its conduction edge passes over up to as many empty levels that are spread over fewer than ten atoms.", "run_times": ["r²SCAN and HSE06 on the channel's crystal in our DFT code (8 atoms): 85 s on 16 vCPUs (Intel Xeon).", "melt, quench and vibrations of the glass with PET-MAD, 6 runs (114 atoms): 2,387 to 2,602 s each on 4 vCPUs (AMD EPYC).", "r²SCAN relaxation of the glass in our DFT code, 6 runs (114 atoms): 89 to 183 s each on 16 vCPUs (AMD EPYC).", "levels of the glass in our DFT code, once with HSE06 and twice with dielectric-dependent PBE0, 6 runs (114 atoms): 333 to 648 s each on 16 vCPUs (AMD EPYC, Intel Xeon).", "melt and quench of the insulator on the channel with PET-MAD, 10 runs (250 atoms): 552 to 1,402 s each on 16 vCPUs (AMD EPYC, Intel Xeon).", "r²SCAN relaxation of the stack in our DFT code, 10 runs (250 atoms): 183 to 665 s each on 16 vCPUs (AMD EPYC, Intel Xeon)."]}